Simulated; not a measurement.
{"formula": "BaMgNiF7", "space_group": "P2_1/c", "property": "orbital make-up of the electronic states", "method": {"name": "r²SCAN+U (U = 2.4 eV on Ni), with Löwdin's projections of the states", "program": "our DFT code", "known_error": "In our tests on eleven compounds of Cr to Ni, VASP's U, which acts on other orbitals than our DFT code's, gave the d states 1 to 9 points more of the valence edge, in one made the lowest empty state another band's, and moved the d states' centre up by up to 0.4 eV and the anion's p down by up to 0.6 in the five where those were compared, while another choice of orbitals often changes a share by 10 to 60% of itself."}, "notes": ["Our DFT code projects the states on free atoms' orbitals, made orthogonal by Löwdin's method, and our own script averages over energy, so counts and shares are approximate.", "A shell's centre is the mean energy of the middle 80% of its filled states, over all its element's atoms, and its marks are the means around their 10% and 90% points. Its count includes its share of the bonds, so a formally empty shell has one too.", "What a shell has below the lowest energy that is counted, as in the 2s bands of N, O and F, is left out, so its count can be short.", "Energies are from the valence-band top, and states are counted down to −12 eV, or −17 for Ba 5p. A shell may have gaps between its marks, so its centre is a mean and needn't be a level. Weight in a distant band can pull a mark far out, and the centre too.", "The U lowers the filled states of the shell that it acts on and raises the empty ones, so these figures depend on its size.", "The shares of the highest filled and the lowest empty state are means over any states that are degenerate with them. Those within 0.3 eV can differ, since a flatter band nearby can outweigh that state.", "The rest of the states lies in shells that aren't named, such as most elements' outer s, or in no orbital, as between the atoms. Most metals' empty p shells aren't projected on, so their neighbours' counts and shares take in part of that weight.", "The empty d shell of Ba is projected on for the shares, and not for the counts.", "The d shell of Ba is wide enough to take in part of the neighbours' states, so its weight in the filled states can be too high.", "These states are calculated without spin–orbit coupling, which would split Ba 5p.", "The remaining notes are on the crystal's structure and ground state.", "In our tests on five chlorides and bromides, the gap in r²SCAN with a U was up to 1.5 eV too narrow. We have tested no fluoride, whose gap may be several eV too narrow.", "r²SCAN+U can choose the wrong magnetic order, or give one to a crystal that really has none."], "caution": "The crystal's structure or ground state is in some doubt; see the notes after the results.", "structure": {"cell": {"a": 5.55, "b": 9.739, "c": 9.33, "beta": 93.25}, "sites": [["Ba", "4e", 0.2339, 0.1854, 0.4964], ["Mg", "4e", 0.1973, 0.6007, 0.3108], ["Ni", "4e", 0.3062, 0.6159, 0.6886], ["F", "4e", 0.0284, 0.7172, 0.7568], ["F", "4e", 0.1277, 0.5423, 0.1203], ["F", "4e", 0.1289, 0.0431, 0.1334], ["F", "4e", 0.2426, 0.6879, 0.5118], ["F", "4e", 0.3759, 0.549, 0.8612], ["F", "4e", 0.3884, 0.0555, 0.8746], ["F", "4e", 0.4752, 0.7193, 0.2516]], "relaxed_in": "r²SCAN+U (U = 2.4 eV on Ni)", "starting_structure": "a calculated one from the Materials Project"}, "values": {"filled_shells": {"Ba 5p": {"electrons_per_atom": 6.0, "centre_eV": -8.95, "lower_mark_eV": -9.1, "upper_mark_eV": -7.8}, "Ni 3d": {"electrons_per_atom": 7.9, "centre_eV": -3.11, "lower_mark_eV": -5.1, "upper_mark_eV": -0.8}, "F 2p": {"electrons_per_atom": 5.7, "centre_eV": -2.3, "lower_mark_eV": -4.5, "upper_mark_eV": -0.7}}, "shares_within_0.3_eV_of_the_valence_band_top_percent": {"F 2p": 66, "Ni 3d": 32, "the rest": 2}, "shares_within_0.3_eV_of_the_conduction_band_bottom_percent": {"Ni 3d": 53, "F 2p": 43, "Ba 5d": 1, "the rest": 3}, "shares_of_the_highest_filled_state_percent": {"F 2p": 67, "Ni 3d": 31, "the rest": 1}, "shares_of_the_lowest_empty_state_percent": {"Ni 3d": 55, "F 2p": 40, "Ba 5d": 2, "the rest": 3}, "other_spins_edge_below_the_valence_band_top_eV": 0.35, "other_spins_edge_above_the_conduction_band_bottom_eV": 1.48, "top_and_bottom_have_opposite_spins": false}, "ground_state": {"method": "r²SCAN+U", "program": "our DFT code", "energy_above_hull_meV_per_atom": 26, "magnetic_order": "ferromagnetic", "kind_of_order_is_decided_in_this_method": false}, "notes_on_the_results": {"notes": ["The highest energy at which Ba 5p holds most of the states is −8.78 eV, and the next band begins 3.25 eV above that.", "The remaining notes are on the crystal's structure and ground state.", "The magnetic order is undecided, since the lowest states are too close to rank with confidence.", "The gap depends on the order: in r²SCAN+U and on the same k-points, another state, with opposed spins and no net moment, has a gap that is 0.09 eV wider.", "The electrons with a U may settle in several states, and this is the lowest that a search found in this cell."]}, "run_times": {"this_property": ["Our DFT code, r²SCAN+U single point with density of states, 2 runs (40 atoms, 45 k-points, 360-point k-mesh for the density of states, spin-polarised): 4.7 to 16 min each on 16 vCPUs (AMD EPYC).", "Of these, the runs added for the analysis of the shells (methods run: r²SCAN+U) used 4.3 vCPU-hours.", "Of these, the runs added for the analysis of the band edges (methods run: r²SCAN+U) used 75 vCPU-minutes.", "A calculation may also rest on runs that weren't added for it."]}}